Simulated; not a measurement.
{"formula": "UFe4Al8", "space_group": "I4/mmm", "property": "optical response and colour of a metal", "method": {"name": "r²SCAN", "program": "dft", "known_error": "In our tests on 21 metals, its reflectance near 633 nm missed the measured one by 4 percentage points in the median, but by 19 to 28 in copper, TiN and AuAl₂, and in an earlier test by 38 in VN."}, "notes": ["The spectrum is that of independent particles, without local fields or spin–orbit coupling. The free electrons' damping isn't calculated, but taken as 0.1 eV. The transitions between bands are smeared by 0.1 eV, and their lifetimes, which would smooth peaks and dips, are left out.", "A reflectance is a flat surface's at normal incidence, and the colour is that of its mirror reflection in daylight. They and ε are means over polarisations. The film is free-standing and has that mean ε, and the sunlight is AM1.5G. The sphere is far smaller than the wavelength, and a value for a range is a mean over photon energy.", "These are the figures of the magnetic order that is given, and can change much with that order. The plasma energy and colour can be far off if the moments are false. Correlation, which makes the electrons of a narrow f band heavier, is left out, so the real plasma energies are probably lower. Its magnetic order, with its orbitals, has less symmetry than the structure, and so adds to any difference between polarisations. Domains, or warmth, would average that part out. r²SCAN misplaces the f levels of uranium, so the transitions from or to them are unreliable.", "The lowest plasmon is taken as the first energy at which ε₁ rises through zero with an ε₂ under 2, or under 5 if that zero is sharp. The strongest peak of energy loss can lie far higher. Over 8 eV ε₁ often grazes zero, so the plasmon can be many eV wide, and another zero could have counted. Its energy hasn't been tested against measurement.", "The remaining notes are on the crystal's structure and ground state.", "A partly filled 5f shell has several states in r²SCAN, and a calculation can end in one that is up to 0.1 eV per atom above the lowest, with another gap and another ranking of the magnetic orders. In our tests, r²SCAN's volumes for metals with moments on uranium ran from 4% too small to 7% too large.", "DFT can miss strong correlation in the 5f bands of uranium, so the real states at the Fermi level may be quite different.", "r²SCAN can give a metal moments that are too large, or that the real one lacks, and can choose the wrong order."], "caution": "The crystal's structure or ground state is in some doubt; see the notes after the results.", "structure": {"cell": {"a": 8.767, "c": 4.975}, "sites": [["U", "2a", 0, 0, 0], ["Fe", "8f", 0.25, 0.25, 0.25], ["Al", "8i", 0.3443, 0, 0], ["Al", "8j", 0.278, 0.5, 0]], "relaxed_in": "r²SCAN", "starting_structure": "a calculated one from the Materials Project"}, "values": {"unscreened_plasma_energy_of_free_electrons_eV": 2.45, "polarisation_of_plasmon_and_onset": "along c", "lowest_plasmon_eV": 17.24, "interband_onset_eV": null, "reflectance_percent": {"450 nm": 50, "550 nm": 53, "633 nm": 57, "650 nm": 57}, "permittivity_at_633_nm": {"ε1": -0.23, "ε2": 24}, "interband_ε2": {"0.5 eV": 51, "0.75 eV": 42, "1 eV": 40, "1.25 eV": 38, "1.5 eV": 34, "2 eV": 23, "3 eV": 16, "5 eV": 12}, "plasmonic_quality_−ε1/ε2_at_633_nm": 0.01, "colour_CIELAB": {"L*": 78, "a*": 2, "b*": 3, "C*": 4}, "sunlight_absorbed_by_an_opaque_piece_percent": 43, "daylight_through_a_10_nm_film_percent": 22, "width_of_hyperbolic_range_eV": null, "absorption_of_a_small_sphere_in_water_um2_per_um3": {"400 to 700 nm": 14, "700 to 1350 nm": 3.9}, "mean_interband_ε2_from_800_to_2500_nm": 40}, "ground_state": {"method": "r²SCAN", "program": "dft", "energy_above_hull_meV_per_atom": 0, "magnetic_order": "ferrimagnetic", "kind_of_order_is_decided_in_this_method": false}, "notes_on_the_results": {"notes": ["The free electrons' plasma energy is 2.45 eV (2.4 across c and 2.6 along c). The plasmon is given for light polarised along c, where the crystal conducts best. That polarisation's ε₁ first rises through zero at 0.65 eV, but with an ε₂ of 39 that is too damped to count as a plasmon. The lowest zero that is sharp, or has little loss, is the plasmon at 17.24 eV.", "For light polarised along c, the ε₂ of the transitions between bands is already over 1 at 0.3 eV, the lowest energy that is looked at, so no onset is given. A clear window, in which it stays under 1 just above the plasmon, is looked for only where the plasmon lies under 5 eV.", "At 633 nm, by axis, ε is −2.6 + 25i across c and 4.6 + 21i along c. Depending on the polarisation, it reflects 59% across c and 52% along c, a contrast of 8 points by the unrounded values.", "The absorption of a small sphere of it in water has no strong, clear peak between 0.5 and 5 eV, but rises to 43 μm² per μm³ by 5 eV. The sphere's plasmon needs ε₁ near −3.5 and a small ε₂.", "From 1.47 eV to 3.09 eV, ε₁ is negative for one polarisation and positive for another, and that is the widest of several such stretches. But to count as hyperbolic it has to be larger in size than ε₂ in both, and no such range is 0.05 eV wide. Within that stretch it comes nearest at 1.78 eV, where ε is −2.0 + 28i across c and 3.9 + 23i along c.", "The order of its spins splits polarisations that the structure makes alike, so its contrast between polarisations and any hyperbolic range may owe something to that order, and aren't given as values.", "The remaining notes are on the crystal's structure and ground state.", "The ground state's moments on uranium are the spins alone, without the orbital moments that spin–orbit coupling brings. The real moments on uranium, and their order, may be quite different, and in many such metals they vanish.", "The magnetic order is undecided, since most of the net moment is that of U spins, alone or in chains or layers, on which the other spins' couplings largely cancel, and no order was obtained that differs only in that these alternate.", "In its magnetic order, a distortion strains the crystal by up to 0.9% and shifts atoms by up to 0.02 Å, which is averaged out in the structure that is given."]}, "run_times": {"this_property": ["r²SCAN single point with independent-particle optics (13 atoms, 500 k-points, 91 empty bands, spin-polarised): 27 min on 16 vCPUs (AMD EPYC)."]}}